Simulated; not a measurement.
{"title": "The residual resistivity of Mo (bcc) with Cu on sites of Mo, 6.0 for each 100 of all its sites", "composition, at.%": {"Mo": 94.0, "Cu": 6.0}, "the perfect crystal": "Mo (bcc), Im-3m (229)", "series": ["The residual resistivity of Mo (bcc) with Cu on sites of Mo", "The residual resistivity of Mo (bcc) with defects, about 6 for each 100 of all the crystal's sites", "The residual resistivity of metals with Cu on sites of the host, about 6 for each 100 of all the crystal's sites"], "method": "The Kubo–Greenwood formula, summed by our own script on the levels and velocities of plane-wave PAW DFT in VASP 6.6.1, in r²SCAN, PBEsol and LDA, all on structures that PBEsol relaxed at 400 eV on 2×2×2 k-points. Each method has one self-consistent run on each cell, on 8 other inequivalent k-points, at 400 eV, with a Gaussian smearing of 0.1 eV and the PBE PAW datasets Cu and Mo. The runs have no spin, and no moments were tried. A periodic cell conducts perfectly by itself, so each one's conductivity, as a mean over directions, was summed with an added scattering rate η of 0.1 to 0.5 eV (a Lorentzian's half width), and fitted to 1/(ρ + aη) + cη. The result is the cells' mean ρ, and the extrapolation is our own. The atoms are at rest, so it leaves out phonons, as well as grain boundaries, surfaces, spin–orbit coupling and localisation beyond the cell.", "structures found by": "Three supercells of different shapes each had 200 Mo sites. In each, 12 random Mo atoms were replaced by Cu. Each cell was shaken and relaxed on the learned potential PET-MAD, and PBEsol then relaxed its atoms and its cell. The disorder is frozen in, and wasn't annealed. We didn't calculate whether the crystal would hold so much, or would hold it in this form, so a real film may instead have other defects, clusters or a second phase.", "our tests": "We compared about 680 of our results with about 3 defects for each 100 sites, in PBEsol, with the dilute limit by another method and program, which they needn't match exactly. In hosts with ample carriers, about 530 defects with no spin gave a median of 0.99 times that limit, with four fifths between 0.78 and 1.22 times, and all between 0.3 and 2.5. Another 70 weak scatterers, whose limit is under 5 µΩ·cm, gave 0.8 to 2.3 times, and 34 that were run with spin 0.2 to 1.9. In semimetals and other hosts with few carriers, 46 gave 0.1 to 3.3 times. That leaves out the cases that we call unresolved and ten whose guests lay in another place, and no larger amount was compared. The functionals share these errors, so their spread is no bound on them.", "lab check": "This method narrowly passed its lab check on crystals. r²SCAN (or PBEsol, for three with moments) was off by a factor of 1.32 on average, where our limit for passing is 1.35, against the measured residual resistivities of 21 crystals with 2 to 26% of vacancies or solutes. It gave 0.6 to 1.3 times the measured value, but 3.5 times for one nitride whose perfect crystal is unstable. It put in the right order all ten pairs that differ only in amount, and whose measured values differ by over 20%. None had interstitials or exchanged atoms, and none was of NiAl, TiN, Ru, Mo, Rh or Ir.", "results": {"r²SCAN": {"the residual resistivity, in µΩ·cm": 32.4, "the same from each cell alone, µΩ·cm": [33.9, 29.9, 33.5], "the same from η of 0.2 to 0.6 eV, µΩ·cm": 34.4, "the same for the perfect crystal, which should give zero, µΩ·cm": 0.1, "states at the Fermi level, per eV and atom": 0.57, "the perfect crystal's states there": 0.52}, "PBEsol": {"the residual resistivity, in µΩ·cm": 33.3, "the same from each cell alone, µΩ·cm": [34.5, 29.9, 35.3], "the same from η of 0.2 to 0.6 eV, µΩ·cm": 35.0, "the same for the perfect crystal, which should give zero, µΩ·cm": 0.1, "states at the Fermi level, per eV and atom": 0.62, "the perfect crystal's states there": 0.57}, "LDA": {"the residual resistivity, in µΩ·cm": 33.1, "the same from each cell alone, µΩ·cm": [34.3, 29.4, 35.6], "the same from η of 0.2 to 0.6 eV, µΩ·cm": 34.8, "the same for the perfect crystal, which should give zero, µΩ·cm": 0.1, "states at the Fermi level, per eV and atom": 0.62, "the perfect crystal's states there": 0.57}}, "the methods' range, as % of their mean": 3, "the resistivity over the number of defects for each 100 of all the sites, µΩ·cm": {"r²SCAN": 5.4, "PBEsol": 5.5, "LDA": 5.5}, "each element's rough share of the states at the Fermi level within the atoms' spheres, in r²SCAN, %": {"Mo": 96, "Cu": 4}, "the relaxed cells, in PBEsol": {"density, g/cm³": 10.4, "the perfect crystal's density, g/cm³": 10.5, "swelling over the perfect crystal with as many sites, % by volume (unsure by 0.5 points or more)": -1.2, "the largest principal strain of any cell against the perfect crystal, at equal volumes, % (unsure by up to 2 points)": 0.1, "rms move of the atoms from their sites, Å": 0.04, "shortest and typical distance from an atom of the first element to the nearest of the second, Å": {"Cu–Cu": [2.57, 3.18], "Cu–Mo": [2.63, 2.68], "Mo–Mo": [2.61, 2.66]}}, "the first cell": {"vectors, Å": [[-3.103, -6.218, -12.436], [3.115, -12.435, 6.215], [-13.991, -1.546, 4.666]], "atoms, Å": [["Cu", -4.63, -17.08, -4.67], ["Cu", -7.75, -17.1, 1.56], ["Cu", -1.52, -13.96, -1.53], ["Cu", -0.02, -12.45, -0.03], ["Cu", -9.31, -9.34, 0.0], ["Cu", -9.34, -6.16, 0.0], ["Cu", -9.34, -12.43, 6.22], ["Cu", -1.55, -4.65, -1.56], ["Cu", -0.02, -9.32, 3.1], ["Cu", -4.65, -7.77, 4.66], ["Cu", -1.54, -4.67, 1.57], ["Cu", -10.88, -4.69, 4.66], ["Mo", -9.32, -18.65, -3.11], ["Mo", -7.71, -17.1, -4.65], ["Mo", -6.21, -15.54, -6.22], ["Mo", -6.22, -18.66, -3.1], ["Mo", -3.09, -15.53, -6.28], ["Mo", -1.55, -13.99, -7.75], ["Mo", -1.6, -17.12, -4.67], ["Mo", -13.98, -13.99, -4.67], ["Mo", -12.44, -12.47, -6.23], ["Mo", -13.98, -17.09, -1.55], ["Mo", -12.43, -15.54, -3.11], ["Mo", -10.87, -13.98, -4.67], ["Mo", -9.34, -12.42, -6.22], ["Mo", -7.78, -10.93, -7.77], ["Mo", -6.22, -9.32, -9.32], ["Mo", -4.66, -7.83, -10.88], ["Mo", -12.45, -18.65, -0.02], ["Mo", -10.88, -17.12, -1.55], ["Mo", -9.32, -15.54, -3.11], ["Mo", -7.76, -13.99, -4.72], ["Mo", -6.2, -12.42, -6.21], ["Mo", -4.65, -10.87, -7.83], ["Mo", -3.09, -9.33, -9.31], ["Mo", -7.76, -17.1, -1.51], ["Mo", -6.21, -15.53, -3.1], ["Mo", -4.65, -14.05, -4.65], ["Mo", -3.1, -12.44, -6.22], ["Mo", -1.55, -10.88, -7.78], ["Mo", -4.65, -17.1, -1.61], ["Mo", -3.08, -15.54, -3.11], ["Mo", -1.54, -13.99, -4.61], ["Mo", 0.03, -15.55, -3.11], ["Mo", -15.55, -9.31, -6.22], ["Mo", -13.99, -7.83, -7.78], ["Mo", -13.98, -10.88, -4.72], ["Mo", -12.42, -9.33, -6.21], ["Mo", -10.88, -7.77, -7.77], ["Mo", -13.98, -13.98, -1.54], ["Mo", -12.43, -12.43, -3.12], ["Mo", -10.87, -10.86, -4.66], ["Mo", -9.32, -9.32, -6.2], ["Mo", -7.77, -7.78, -7.77], ["Mo", -6.2, -6.22, -9.32], ["Mo", -12.42, -15.54, 0.0], ["Mo", -10.87, -13.99, -1.56], ["Mo", -9.32, -12.44, -3.11], ["Mo", -7.77, -10.88, -4.66], ["Mo", -6.22, -9.32, -6.23], ["Mo", -4.65, -7.75, -7.77], ["Mo", -3.11, -6.22, -9.34], ["Mo", -10.82, -17.09, 1.55], ["Mo", -9.32, -15.52, -0.01], ["Mo", -7.75, -13.99, -1.57], ["Mo", -6.2, -12.44, -3.11], ["Mo", -4.65, -10.89, -4.68], ["Mo", -3.1, -9.33, -6.21], ["Mo", -15.53, -9.32, -3.11], ["Mo", -6.19, -15.53, -0.01], ["Mo", -4.59, -13.98, -1.55], ["Mo", -3.09, -12.42, -3.12], ["Mo", -1.55, -10.88, -4.67], ["Mo", -3.09, -15.54, 0.01], ["Mo", 0.03, -12.41, -3.09], ["Mo", 0.03, -15.51, 0.01], ["Mo", -13.99, -7.76, -4.65], ["Mo", -12.44, -6.22, -6.23], ["Mo", -13.98, -10.87, -1.56], ["Mo", -12.43, -9.31, -3.1], ["Mo", -10.87, -7.71, -4.66], ["Mo", -9.31, -6.22, -6.21], ["Mo", -12.42, -12.42, 0.0], ["Mo", -10.88, -10.9, -1.57], ["Mo", -9.32, -9.33, -3.06], ["Mo", -7.77, -7.77, -4.66], ["Mo", -6.21, -6.21, -6.21], ["Mo", -4.65, -4.6, -7.77], ["Mo", -12.46, -15.55, 3.09], ["Mo", -10.87, -13.98, 1.55], ["Mo", -9.32, -12.38, 0.02], ["Mo", -7.75, -10.89, -1.56], ["Mo", -6.21, -9.32, -3.11], ["Mo", -4.66, -7.77, -4.66], ["Mo", -3.1, -6.2, -6.23], ["Mo", -9.34, -15.53, 3.11], ["Mo", -7.76, -14.04, 1.55], ["Mo", -6.2, -12.44, 0.0], ["Mo", -4.65, -10.87, -1.55], ["Mo", -3.1, -9.31, -3.1], ["Mo", -1.53, -7.77, -4.66], ["Mo", -6.2, -15.53, 3.11], ["Mo", -4.65, -13.97, 1.56], ["Mo", -3.08, -12.41, 0.0], ["Mo", -1.56, -10.87, -1.56], ["Mo", 0.01, -9.31, -3.09], ["Mo", -1.56, -13.99, 1.53], ["Mo", 1.56, -14.0, 1.55], ["Mo", -15.54, -6.21, -3.1], ["Mo", -13.98, -7.76, -1.54], ["Mo", -12.45, -6.21, -3.1], ["Mo", -12.37, -9.31, 0.01], ["Mo", -10.88, -7.77, -1.56], ["Mo", -9.31, -6.23, -3.03], ["Mo", -7.82, -4.66, -4.67], ["Mo", -12.43, -12.42, 3.1], ["Mo", -10.88, -10.89, 1.56], ["Mo", -7.75, -7.76, -1.55], ["Mo", -6.21, -6.21, -3.11], ["Mo", -4.66, -4.66, -4.66], ["Mo", -10.95, -13.99, 4.65], ["Mo", -9.32, -12.43, 3.16], ["Mo", -7.76, -10.91, 1.57], ["Mo", -6.25, -9.32, 0.01], ["Mo", -4.65, -7.77, -1.53], ["Mo", -3.11, -6.22, -3.12], ["Mo", -1.52, -4.66, -4.61], ["Mo", -9.33, -15.47, 6.21], ["Mo", -7.77, -13.98, 4.65], ["Mo", -6.21, -12.43, 3.11], ["Mo", -4.66, -10.86, 1.56], ["Mo", -3.12, -9.32, 0.0], ["Mo", -1.54, -7.72, -1.55], ["Mo", -4.66, -13.97, 4.66], ["Mo", -3.11, -12.44, 3.11], ["Mo", -1.57, -10.88, 1.55], ["Mo", -0.01, -9.38, 0.06], ["Mo", -1.55, -13.99, 4.65], ["Mo", 0.0, -12.37, 3.06], ["Mo", -12.37, -12.42, 6.21], ["Mo", -13.99, -4.66, -1.55], ["Mo", -13.97, -7.77, 1.54], ["Mo", -12.38, -6.19, 0.0], ["Mo", -10.89, -4.64, -1.6], ["Mo", -12.43, -9.31, 3.12], ["Mo", -10.87, -7.77, 1.56], ["Mo", -7.74, -4.64, -1.56], ["Mo", -6.21, -3.11, -3.1], ["Mo", -10.89, -10.85, 4.65], ["Mo", -9.33, -9.32, 3.06], ["Mo", -7.76, -7.77, 1.55], ["Mo", -6.26, -6.2, 0.0], ["Mo", -4.61, -4.66, -1.55], ["Mo", -3.12, -3.07, -3.12], ["Mo", -10.9, -13.99, 7.77], ["Mo", -7.77, -10.86, 4.66], ["Mo", -6.22, -9.32, 3.11], ["Mo", -4.66, -7.77, 1.61], ["Mo", -3.13, -6.21, 0.0], ["Mo", -7.76, -13.99, 7.78], ["Mo", -6.26, -12.44, 6.21], ["Mo", -4.66, -10.83, 4.66], ["Mo", -3.05, -9.33, 3.1], ["Mo", -1.56, -7.71, 1.53], ["Mo", 0.01, -6.25, 0.0], ["Mo", -3.13, -12.44, 6.21], ["Mo", -1.56, -10.9, 4.72], ["Mo", 0.01, -12.45, 6.19], ["Mo", 1.56, -10.91, 4.67], ["Mo", -13.97, -4.65, 1.54], ["Mo", -12.51, -6.23, 3.1], ["Mo", -10.89, -4.64, 1.61], ["Mo", -9.33, -3.16, 0.0], ["Mo", -12.43, -9.31, 6.21], ["Mo", -10.86, -7.71, 4.65], ["Mo", -9.33, -6.22, 3.04], ["Mo", -7.75, -4.64, 1.56], ["Mo", -6.22, -3.1, 0.0], ["Mo", -10.94, -10.87, 7.79], ["Mo", -9.33, -9.38, 6.2], ["Mo", -7.72, -7.77, 4.66], ["Mo", -6.22, -6.21, 3.1], ["Mo", -4.61, -4.65, 1.55], ["Mo", -3.11, -3.11, 0.0], ["Mo", -1.56, -1.61, -1.56], ["Mo", -9.33, -12.43, 9.28], ["Mo", -7.76, -10.87, 7.78], ["Mo", -6.22, -9.33, 6.22], ["Mo", -3.11, -6.22, 3.11], ["Mo", 0.06, -3.09, 0.0], ["Mo", -1.61, -7.76, 4.68], ["Mo", 0.01, -6.3, 3.12], ["Mo", -12.45, -3.09, 3.1], ["Mo", -12.5, -6.22, 6.23], ["Mo", -9.32, -3.1, 3.11], ["Mo", -7.78, -1.55, 1.55], ["Mo", -7.83, -4.66, 4.66], ["Mo", -6.22, -3.11, 3.11], ["Mo", -4.67, -1.5, 1.55], ["Mo", 3.11, -12.43, 6.21]]}, "run_times": ["relaxations with the learned potential PET-MAD, and not DFT, 4 runs (200 atoms): 14 to 41 s each on 4 vCPUs (AMD EPYC, Intel Xeon).", "PBEsol relaxation, in VASP, 8 runs (200 atoms): 509 to 3,597 s each on 32 vCPUs (AMD EPYC, Intel Xeon).", "r²SCAN single point with optical matrix elements, in VASP, 6 runs (200 atoms): 2,181 to 4,831 s each on 32 vCPUs (AMD EPYC, Intel Xeon).", "PBEsol single point with optical matrix elements, in VASP, 6 runs (200 atoms): 1,168 to 4,173 s each on 32 vCPUs (AMD EPYC, Intel Xeon).", "LDA single point with optical matrix elements, in VASP, 6 runs (200 atoms): 1,130 to 4,832 s each on 32 vCPUs (AMD EPYC, Intel Xeon)."]}